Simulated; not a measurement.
{"property": "capture of carriers at a defect's level", "host": "silicon", "formula": "Si", "space_group": "Fd-3m", "defect": "an interstitial F next to an interstitial O", "symbol": "F_i–O_i", "level": "(0/-1)", "method": "Every value is calculated by DFT, and not measured, in our plane-wave PAW DFT code. Each is under its method's name: the screened hybrid HSE06; DD-r²SCAN, which is r²SCAN with a share of 1/ε∞ = 0.089 of unscreened exact exchange; the middle-range hybrid HISS; or plain r²SCAN, whose gap is too narrow. The cell has 216 sites, on r²SCAN's lattice, with a shifted 2×2×2 k-mesh and smooth cutoffs centred on 510 eV (HSE06 and HISS) and 570 eV (DD-r²SCAN and r²SCAN). Each charge's start came from a search of many sites, shapes and spins in r²SCAN and HSE06, on an earlier build. HSE06 relaxed those starts. To find two states that a downhill path joins, one charge's structure is then given the other charge and relaxed. Each method relaxed both states at those spins, and followed each along the line through the minima, with closed shells kept unpolarised. Lower electronic states were searched for at both minima's structures, and not at the other points. The points take a looser SCF tolerance than the default, which moved a test's energy by under 0.2 meV. Where the carrier leaves its orbital on the defect, the difference of the two curves is extended as a straight line. Levels have Kumagai and Oba's correction (Phys. Rev. B 89, 195205), and count from that method's own band edges. Cross-sections follow Alkauskas, Yan and Van de Walle (Phys. Rev. B 90, 075202), on each method's anharmonic curves. All take HSE06's electron–phonon coupling with the bands within 26 meV of the edge, uncorrected for the cell's charge, and a point charge's Sommerfeld factor at HSE06's harmonic mean mass. That analysis is by our own code. There is no spin–orbit coupling, dispersion term, vibrational entropy or narrowing of the gap by vibrations.", "lab_check": {"result": "This kind missed most of the marks that were set before it was compared with measurements. Only its levels passed. The figures are HSE06's, mostly for Si, Ge and GaN, and no gate oxide or silicon nitride was checked.", "levels": "Passed in HSE06 and DD-r²SCAN, and missed in the other two. 55 of 57 were found, and missed by 0.13 eV on average (10% of the gap), and by up to 0.67. DD-r²SCAN's missed by 0.13, HISS's by 0.18 and r²SCAN's by 0.28. Differences within a host missed by 0.14 eV, which is 90% of their mean size, though those over 0.2 eV had the right sign in 93% of pairs. The only three in oxides (Ga₂O₃ and ZnO) were all about 0.4 eV too shallow (34 to 71% of their depth). HSE06's gaps of GaN and AlN are 8% too narrow, and the other hybrids' 5 to 16% too wide. Oxides' gaps may be further off.", "relaxation_energies": "Missed. 20 were too large by 0.17 eV on average (53% of the measured mean), as an offset and not a factor, and the other hybrids' were larger still. In GaN about 0.07 eV of that comes from how the measured ones are defined. Changes within a host were good to 28%, and those over 0.1 eV had the right sign in 96% of pairs. Ten phonon energies were 37% too low, largely as they leave out the ions beyond the cell.", "light": "Missed. All 16 energies were too low, by 0.45 eV on average (17%; DD-r²SCAN's missed by 12% and HISS's by 11%) and by up to 1.3 in ZnO, though changes over 0.2 eV within a host all had the right sign. Ten widths in GaN were within 11% on average, but their order was unreliable.", "cross_sections": "Missed badly. 30 of 44 got a value. The 16 that release under three times their relaxation energy were off by a median factor of 10, and by up to 10⁵. The other 14 were off by a median factor of about 6,000, and by up to 10¹⁰ or more, nearly all too low, as were all 7 at attractive centres.", "barriers": "Missed. The cross-sections' own had a value for only 11, which missed by 0.02 eV on average, or as much as their size. Of the 16 classical barriers on the curves, 8 were under 0.1 eV, and the rest were 0.12 to 2.3 eV. So a high barrier or a small cross-section here doesn't show that the real capture is slow."}, "known_error": "A random sample, of 69 levels of 25 defects, was repeated in HSE06 in a cell about twice as large, at one k-point. In gaps over 2 eV the levels moved by 0.3% of the gap on average, the relaxation energies by 1.5% of their mean and the barriers by 5% of theirs. In narrower gaps those were 1.3%, 7% and 27%, the last mostly in a few cases. Cross-sections typically moved under twofold, but at worst by over 10⁵ (in Ge). By the later, fuller set of those repeats, about one in nine distances between the minima, and one in seven Huang–Rhys factors, moved by 10% or more. Searching 26 crossings in all coordinates changed their barriers by about 20% of their mean, and lowered 5 by over 0.1 eV. In a small cell, VASP's HSE06 repeated 172 sums of the two relaxation energies to 0.3% of their mean in the wider gaps, and to 0.5% in the narrower. In one more it ended in another electronic state, and was 55% higher. A barrier that rests on an extended curve is rough. Searching 61 defects again, with three times the random moves, found a lower state at 7 of their 183 stable charges (4%).", "definitions": "Q is the mass-weighted distance along the straight line from the higher charge's minimum (x = 0) to the lower's (x = 1). A charge's relaxation energy is its energy at the other's structure above its own minimum. Its phonon energy is from the cell's curvature along Q about that minimum, and its Huang–Rhys factor counts the phonons in its relaxation. A barrier on the curves is the least classical energy at which the two states meet, with the carrier at its band's edge. Tunnelling or a crossing off the line can make a real activation energy far lower, and a repulsive centre's field adds to it. Marcus's is (released − λ)²/4λ, for the mean relaxation energy λ, where the two are within twofold. A capture is inverted if it releases more than the final charge's relaxation energy. Light's energies are vertical ones, between the level and that band's edge. They're given where they lie in the gap and both charges keep the carrier on the defect, and don't show that it glows. A width is at half height, for a Gaussian. It takes one vibration along the line for all those in the cell, and so is narrower than they would give wherever soft and stiff ones both take part. A cross-section is for direct capture by many phonons alone, into one final structure, and is the coefficient over √(3kT/m), with the density-of-states mass. It leaves out capture through excited or hydrogen-like states, other vibrations, Auger capture and light, so a real one can be far larger. The carrier is taken to be in its band, though many oxides trap holes by themselves. A host's atom between the sites, with an empty site beside it, has sometimes just swung aside by about 1 Å, with its bonds whole. A small v is a vacancy.", "notes_with_values_in_HSE06_unless_they_name_another_method": ["Some of these results are doubtful; see the notes after them."], "band_gap_eV": {"HSE06": 1.14, "DD-r²SCAN": 1.15, "HISS": 1.42, "r²SCAN": 0.77}, "level_above_valence_band_eV": {"HSE06": 0.26, "DD-r²SCAN": 0.27, "HISS": 0.48, "r²SCAN": 0.07}, "distance_between_the_minima_u½Å": {"HSE06": 2.0, "DD-r²SCAN": 1.99, "HISS": 2.31, "r²SCAN": 1.73}, "longest_move_of_an_atom_Å": {"HSE06": 0.22, "DD-r²SCAN": 0.21, "HISS": 0.27, "r²SCAN": 0.18}, "states": [{"charge": 0, "net_spin_μB": 1, "structure_in_HSE06": "One O lies between the sites, with 2 Si at 1.64 to 1.67 Å. One F lies between the sites, with 1 Si at 1.69 Å. Those two atoms are 2.41 Å apart.", "relaxation_is_a_rough_one_from_an_extended_curve_in": "HSE06, DD-r²SCAN, HISS and r²SCAN", "relaxation_energy_eV": {"HSE06": 0.29, "DD-r²SCAN": 0.25, "HISS": 0.46, "r²SCAN": 0.17}, "phonon_energy_meV": {"HSE06": 26, "DD-r²SCAN": 26, "HISS": 27, "r²SCAN": 24}, "Huang_Rhys_factor": {"HSE06": 11.0, "DD-r²SCAN": 9.8, "HISS": 17.0, "r²SCAN": 7.2}}, {"charge": -1, "net_spin_μB": 0, "structure_in_HSE06": "One O lies between the sites, with 2 Si at 1.64 to 1.65 Å. One F lies between the sites, with 1 Si at 1.82 Å and 1 O at 2.38 Å. Those two atoms are 2.38 Å apart.", "relaxation_energy_eV": {"HSE06": 0.47, "DD-r²SCAN": 0.46, "HISS": 0.61, "r²SCAN": 0.36}, "phonon_energy_meV": {"HSE06": 37, "DD-r²SCAN": 37, "HISS": 39, "r²SCAN": 37}, "Huang_Rhys_factor": {"HSE06": 13.0, "DD-r²SCAN": 12.0, "HISS": 16.0, "r²SCAN": 9.9}}], "electron_capture": {"reaction": "F_i–O_i(0) + e⁻ → F_i–O_i(-1)", "centre": "neutral", "energy_released_eV": {"HSE06": 0.88, "DD-r²SCAN": 0.88, "HISS": 0.95, "r²SCAN": 0.7}, "barrier_on_the_curves_eV": {"HSE06": 0.12, "DD-r²SCAN": 0.13, "HISS": 0.08, "r²SCAN": 0.09}, "Marcus's_barrier_eV": {"HSE06": 0.16, "DD-r²SCAN": 0.19, "HISS": 0.08}, "emitted_light_eV": {"HSE06": 0.41, "DD-r²SCAN": 0.41, "HISS": 0.34, "r²SCAN": 0.34}, "its_width_at_0_K_eV": {"HSE06": 0.26, "DD-r²SCAN": 0.26, "r²SCAN": 0.25}, "direct_multiphonon_cross_section_at_300_K_cm²": {"HSE06": 4.2e-16, "DD-r²SCAN": 3.4e-16, "HISS": 9.3e-16, "r²SCAN": 7.6e-16}, "its_range_among_the_hybrids_in_decades": 0.4, "in_HSE06": {"coupling_eV_per_u½Å": 0.051, "coupling_taken_at": "F_i–O_i(0)", "Sommerfeld_factor_at_300_K": 1.0, "coefficient_at_300_K_cm³_per_s": 8.7e-09, "cross_section_cm²": {"150 K": 1.3e-16, "450 K": 8.5e-16}, "its_activation_energy_near_300_K_eV": 0.05}}, "hole_capture": {"reaction": "F_i–O_i(-1) + h⁺ → F_i–O_i(0)", "centre": "attractive", "energy_released_eV": {"HSE06": 0.26, "DD-r²SCAN": 0.27, "HISS": 0.48, "r²SCAN": 0.07}, "barrier_rests_on_an_extended_curve_in": "HSE06, DD-r²SCAN, HISS and r²SCAN", "barrier_on_the_curves_eV": {"HSE06": 0.0, "DD-r²SCAN": 0.0, "HISS": 0.0, "r²SCAN": 0.02}, "Marcus's_barrier_eV": {"HSE06": 0.01, "DD-r²SCAN": 0.01, "HISS": 0.0}, "absorbed_light_that_frees_the_carrier_eV": {"HSE06": 0.73, "DD-r²SCAN": 0.74, "HISS": 1.08, "r²SCAN": 0.44}, "doubts_on_the_cross_section": "A value over 7.5e-14 cm² passes what s-wave scattering allows at 300 K, so it only shows that the capture is very fast.", "direct_multiphonon_cross_section_at_300_K_cm²": {"HSE06": 7.3e-13, "DD-r²SCAN": 9e-13, "HISS": 8.1e-13, "r²SCAN": 2.1e-13}, "its_range_among_the_hybrids_in_decades": 0.1, "in_HSE06": {"coupling_eV_per_u½Å": 0.052, "coupling_taken_at": "F_i–O_i(0)", "Sommerfeld_factor_at_300_K": 6.9, "coefficient_at_300_K_cm³_per_s": 1.1e-05, "cross_section_cm²": {"150 K": 1.7e-12, "450 K": 4.2e-13}, "its_activation_energy_near_300_K_eV": -0.04}}, "agreement_between_methods": {"the_level_lies": {"in the gap's lower half": "HSE06, DD-r²SCAN, HISS and r²SCAN"}, "the_lower_barrier_on_the_curves_is": {"the hole's": "HSE06, DD-r²SCAN, HISS and r²SCAN"}, "the_electron's_capture_is": {"inverted": "HSE06, DD-r²SCAN, HISS and r²SCAN"}, "the_hole's_capture_is": {"not inverted": "HSE06 and r²SCAN", "inverted": "DD-r²SCAN and HISS"}, "range_of_λ_among_the_hybrids_as_percent_of_its_mean": 41}, "atoms_in_HSE06": {"orbital_that_takes_the_carrier": "By Löwdin's projections at x = 0.5 and one k-point, which can make like atoms differ, it has 34% on Si6 (mostly p) and 11% on Si1 (mostly p), and 10% on the half of the atoms that is furthest from the defect.", "bonds_and_near_distances_that_change_most_Å_from_0_to_-1": ["Si6–Si1 2.794 → 2.427", "Si1–F1 1.687 → 1.824", "Si2–O1 1.674 → 1.642", "Si15–Si14 2.358 → 2.330", "Si2–Si3 2.383 → 2.356", "Si6–Si13 2.352 → 2.373"], "columns": "atom | place at x = 0, in Å from the defect's middle | move to x = 1, in Å | moments at x = 0 and 1, in μB", "nearest_atoms": ["O1 | 0.39 -0.39 1.07 | -0.05 0.06 0.09 | 0.05 0.00", "F1 | -0.39 0.39 -1.07 | 0.02 -0.02 0.07 | 0.01 0.00", "Si1 | 0.73 -0.73 -0.49 | 0.10 -0.10 0.16 | 0.12 0.00", "Si2 | -0.73 0.73 1.63 | -0.05 0.05 0.02 | 0.01 0.00", "Si3 | -1.96 1.96 -0.01 | 0.01 -0.01 -0.02 | 0.00 0.00", "Si4 | -1.95 -0.83 -2.81 | 0.01 0.00 0.02 | 0.02 0.00", "Si5 | 0.83 1.95 -2.81 | 0.00 -0.01 0.02 | 0.02 0.00", "Si6 | 2.25 -2.25 1.29 | -0.05 0.05 -0.16 | 0.35 0.00", "Si7 | 2.34 0.59 -1.55 | -0.06 -0.03 0.03 | 0.03 0.00", "Si8 | -0.59 -2.34 -1.55 | 0.03 0.06 0.03 | 0.03 0.00", "Si9 | -3.28 0.56 -1.41 | 0.00 0.00 -0.01 | 0.00 0.00", "Si10 | -0.56 3.28 -1.41 | 0.00 0.00 -0.01 | 0.00 0.00", "Si11 | -2.06 -0.77 2.79 | -0.02 0.01 0.01 | 0.00 0.00", "Si12 | 0.77 2.06 2.79 | -0.01 0.02 0.01 | 0.00 0.00", "Si13 | 3.49 -0.77 2.63 | -0.03 -0.05 -0.05 | 0.02 0.00", "Si14 | 3.56 -3.56 -0.12 | 0.03 -0.03 0.03 | 0.06 0.00", "Si15 | 4.89 -4.89 1.29 | 0.03 -0.03 0.00 | 0.04 0.00"]}, "curves_in_HSE06": {"columns": "x | Q in u½Å | the cell's energy in eV above its own minimum, of F_i–O_i(0) | of F_i–O_i(-1). Brackets mark a point that the curve leaves out, as one charge's electrons are changing their state there or before it, and a dash one that wasn't obtained.", "points": ["-2.33 | -4.65 | 2.662 | –", "-1.83 | -3.66 | 1.456 | (2.634)", "-1.29 | -2.57 | 0.642 | 1.775", "-0.67 | -1.35 | 0.159 | 1.079", "0.00 | 0.00 | 0.000 | 0.468", "0.25 | 0.50 | 0.020 | 0.286", "0.50 | 1.00 | 0.076 | 0.138", "0.75 | 1.50 | 0.160 | 0.038", "1.00 | 2.00 | (0.244) | 0.000", "1.49 | 2.99 | (0.484) | 0.194", "1.84 | 3.68 | – | 0.647", "2.18 | 4.35 | – | 1.449", "2.49 | 4.98 | – | 2.655"]}, "host_crystal": {"primitive_cell_Å": ["0.0000 2.7221 -2.7221", "-2.7221 -2.7221 0.0000", "0.0000 2.7221 2.7221"], "supercell_matrix": [[-3, -6, -3], [-3, 0, 3], [-3, 0, -3]], "nearest_image_Å": 16.3, "means_over_directions_in_HSE06": {"optical_permittivity": 11.22, "static_permittivity": 11.2}, "masses_of_one_band_and_valley_in_HSE06": {"electron": {"density_of_states": 0.32, "harmonic_mean": 0.26}, "hole": {"density_of_states": 0.57, "harmonic_mean": 0.22}}}, "notes_on_the_results": {"notes_with_values_in_HSE06_unless_they_name_another_method": ["This F_i–O_i(0) lies 0.15 eV above the lowest that was found at that charge, and so is metastable. The level between the two charges' lowest states is at 0.42 eV from the valence band's edge.", "F_i–O_i(0) is never the lowest charge (a negative U), by at least 0.32 eV: +1 and -1 are equal at 0.74 eV from the valence band's edge."]}, "run_times": ["HSE06 relaxation and search for lower electronic states in our DFT code, 4 runs (218 atoms): 47 to 72 s each on one H100.", "HSE06 in our DFT code: both charges' relaxations, the points of both curves, and the searches for lower electronic states (218 atoms): 510 s on one H100.", "HSE06 relaxation of the perfect supercell, and band edges in the primitive cell, in our DFT code (216 atoms): 22 s on one H200.", "HSE06 electron–phonon couplings with the band edges in our DFT code (218 atoms): 433 s on one H100.", "DD-r²SCAN in our DFT code: both charges' relaxations, the points of both curves, and the searches for lower electronic states (218 atoms): 963 s on one H100.", "DD-r²SCAN relaxation of the perfect supercell, and band edges in the primitive cell, in our DFT code (216 atoms): 26 s on one H200.", "HISS in our DFT code: both charges' relaxations, the points of both curves, and the searches for lower electronic states (218 atoms): 545 s on one H100.", "HISS relaxation of the perfect supercell, and band edges in the primitive cell, in our DFT code (216 atoms): 36 s on one H200.", "r²SCAN in our DFT code: both charges' relaxations, the points of both curves, and the searches for lower electronic states (218 atoms): 5,257 s on 32 vCPUs (AMD EPYC 9755).", "r²SCAN relaxation of the perfect supercell, and band edges in the primitive cell, in our DFT code (216 atoms): 57 s on 32 vCPUs (AMD EPYC)."]}